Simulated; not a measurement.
{"material": "CuAl on diamond(110)", "family": "contacts to diamond", "design": {"semiconductor": "diamond", "face": "(110)", "contact": "CuAl", "termination": null}, "name": "CuAl on diamond(110)", "semiconductor": "diamond", "semiconductor_face": "(110)", "contact": "CuAl", "contact_structure": "relaxed from COD 9017528", "contact_space_group": "C2/m", "spin": "none, so any magnetic order is left out", "terminating_element": null, "segregated_element": null, "method": "Periodic cells of alternating semiconductor and contact, each with two interfaces and its own orientation of the contact, which takes the strain. The learned potential PET-MAD chose each cell's endings and arrangement. Our DFT code then relaxed all but the semiconductor's middle in r²SCAN (PAW, 480 eV). A barrier joins r²SCAN's Fermi level to the bulk's HSE06 band edges through the electrostatic potential in that middle, with spin–orbit coupling in the valence edge. It and the interface energy are means of the cell's two interfaces. The interface energy is against the bulk semiconductor and the strained contact, whose strain energy is the learned potential's, at the chemical potentials given, which are in the middle of any range that is left free, and against the pure element for any added atoms. That with no reservoir has each cell at the potentials that favour it least, of those that the two crystals allow. A relaxation has settled once its forces are under 0.12 eV/Å and the next step promises under 0.03 eV, or once they are under 0.35 eV/Å and two steps have gained under 0.03 eV.", "check_against_measurements": {"summary": "This method failed its comparison with measurements on such contacts. Against published hole barriers of 38 contacts on bare or terminated diamond, it was 0.62 eV off (root mean square), and 0.31 eV too high on average. The difference between two contacts or terminations was 0.66 eV off, which ties with the 0.67 eV of predicting none. Compounds and interface energies are unchecked. That comparison came before terminated faces were made to keep their order, and a rerun of most of those cases was no better. The calculated gap is 5.30 eV, against a measured 5.47 (as quoted by Baumann and Nemanich, Journal of Applied Physics 83, 2072, 1998). So these values are this method's, and aren't known to be a real contact's.", "properties": {}}, "notes": ["every interface is clean and at 0 K; the search lets the outer 3 to 4 Å of each crystal mix, which for a reactive metal can take up most or all of the contact, as that may be only 11 Å thick", "the search is short and can miss the lowest arrangement, and the barriers have no image lowering or band bending", "the k-mesh is shifted to leave out the zone's centre, so states at a band's very edge aren't sampled; a negative barrier means that the Fermi level lies in the band, and its size is rough", "VASP supplied the band edges' small steps from the k-mesh to the true extrema, and the spin–orbit shift"], "electron_barrier_eV": 4.26, "hole_barrier_eV": 1.04, "hse06_band_gap_eV": 5.3, "interface_energy_J_per_m2": 3.8, "interface_energy_with_no_reservoir_J_per_m2": 3.93, "values_are": "means over the cells", "cells_without_a_result": 0, "barrier_standard_error_eV": 0.07, "barrier_standard_error_is": "from the 0.14 eV by which such a contact's cells usually scatter", "chemical_potentials_against_the_elements_eV": {"C": 0.0, "Cu": -0.24, "Al": -0.24}, "cells": [{"contact_face": "(111)", "contact_strains_percent": [-1.3, -5.5], "area_angstrom2": 44.8, "formula": "C130Al24Cu22", "electron_barrier_eV": 4.26, "hole_barrier_eV": 1.03, "interface_energy_J_per_m2": 3.68, "rough_electron_barriers_at_the_semiconductors_upper_and_lower_faces_from_the_field_in_its_middle_eV": [4.19, 4.34], "k_mesh": [4, 4, 1], "largest_force_eV_per_angstrom": 0.275, "relaxation_settled": true, "thickest_mixed_layer_angstrom": 0.0, "contact_atoms": 46, "contact_atoms_over_3.6_angstrom_from_the_semiconductors": 29, "structure_from_the_learned_potential": {"lattice_angstrom": [[-5.035, -3.561, 0.0], [2.518, -7.121, 0.0], [2.663, 0.887, 30.762]], "species": ["Al", "Al", "Al", "Cu", "Al", "Cu", "Cu", "Cu", "Cu", "Cu", "Cu", "Al", "Al", "Al", "Al", "Al", "C", "C", "C", "C", "C", "C", "C", "C", "C", "C", "C", "C", "C", "C", "C", "C", "C", "C", "C", "C", "C", "C", "C", "C", "C", "C", "C", "C", "C", "C", "C", "C", "C", "C", "C", "C", "C", "C", "C", "C", "C", "C", "C", "C", "C", "C", "C", "C", "C", "C", "C", "C", "C", "C", "C", "C", "C", "C", "C", "C", "C", "C", "C", "C", "C", "C", "C", "C", "C", "C", "C", "C", "C", "C", "C", "C", "C", "C", "C", "C", "C", "C", "C", "C", "C", "C", "C", "C", "C", "C", "C", "C", "C", "C", "C", "C", "C", "C", "C", "C", "C", "C", "C", "C", "C", "C", "C", "C", "C", "C", "C", "C", "C", "C", "C", "C", "C", "C", "C", "C", "C", "C", "C", "C", "C", "C", "C", "C", "C", "C", "Al", "Al", "Al", "Al", "Cu", "Cu", "Cu", "Cu", "Cu", "Al", "Al", "Cu", "Al", "Al", "Al", "Cu", "Cu", "Cu", "Cu", "Al", "Al", "Al", "Cu", "Al", "Al", "Cu", "Cu", "Cu", "Cu", "Al"], "cartesian_positions_angstrom": [[-3.202, -5.431, -11.957], [-0.737, -1.114, -11.862], [-0.709, -6.886, -11.881], [-1.88, -3.329, -11.853], [0.364, -4.284, -11.542], [-2.486, -7.697, -10.424], [1.282, -6.338, -10.39], [-3.809, -3.712, -10.275], [-0.064, -8.611, -10.248], [-1.55, -5.283, -10.158], [0.3, -4.098, -9.113], [-0.035, -1.666, -8.807], [-2.03, -3.274, -8.51], [-2.345, -9.701, -8.377], [-0.037, -6.491, -8.333], [-2.696, -6.454, -8.277], [-0.003, -4.522, -6.968], [-1.27, -1.736, -6.944], [-0.005, -8.003, -6.945], [-3.763, -5.298, -6.928], [0.007, -0.884, -6.925], [1.262, -5.351, -6.926], [-2.498, -4.464, -6.92], [-2.523, -8.013, -6.908], [-1.252, -8.861, -6.923], [-1.263, -5.37, -6.892], [0.007, -3.554, -5.718], [-1.252, -2.674, -5.693], [-3.774, -6.229, -5.684], [-1.249, -9.782, -5.675], [-2.51, -10.668, -5.676], [-2.506, -3.555, -5.672], [1.261, -6.241, -5.66], [-0.001, -7.126, -5.655], [-1.264, -6.245, -5.638], [-2.526, -7.126, -5.646], [-3.778, -5.337, -4.411], [-0.003, -4.451, -4.416], [-1.251, -1.782, -4.41], [1.258, -5.343, -4.403], [-2.514, -4.445, -4.404], [-1.261, -5.342, -4.395], [-1.258, -8.901, -4.399], [0.001, -0.889, -4.412], [0.005, -8.014, -4.401], [-2.523, -8.013, -4.392], [0.0, -3.561, -3.147], [-1.259, -6.231, -3.147], [2.518, -7.121, -3.147], [-1.259, -2.67, -3.147], [-2.518, -7.121, -3.147], [1.259, -6.231, -3.147], [-2.518, -3.561, -3.147], [-3.777, -6.231, -3.147], [0.0, -7.121, -3.147], [-1.259, -9.792, -3.147], [-3.777, -5.341, -1.888], [0.0, -4.451, -1.888], [-1.259, -8.902, -1.888], [0.0, -0.89, -1.888], [-1.259, -5.341, -1.888], [-2.518, -8.011, -1.888], [-1.259, -1.78, -1.888], [-2.518, -4.451, -1.888], [1.259, -5.341, -1.888], [0.0, -8.011, -1.888], [-2.518, -3.561, -0.629], [-3.777, -6.231, -0.629], [0.0, -7.121, -0.629], [-1.259, -9.792, -0.629], [0.0, -3.561, -0.629], [-1.259, -6.231, -0.629], [0.0, 0.0, -0.629], [-1.259, -2.67, -0.629], [-2.518, -7.121, -0.629], [1.259, -6.231, -0.629], [-1.259, -1.78, 0.629], [-2.518, -4.451, 0.629], [1.259, -5.341, 0.629], [0.0, -8.011, 0.629], [-3.777, -5.341, 0.629], [0.0, -4.451, 0.629], [-1.259, -8.902, 0.629], [0.0, -0.89, 0.629], [-1.259, -5.341, 0.629], [-2.518, -8.011, 0.629], [0.0, 0.0, 1.888], [-1.259, -2.67, 1.888], [-2.518, -7.121, 1.888], [1.259, -6.231, 1.888], [-2.518, -3.561, 1.888], [-3.777, -6.231, 1.888], [0.0, -7.121, 1.888], [-1.259, -9.792, 1.888], [0.0, -3.561, 1.888], [-1.259, -6.231, 1.888], [-1.259, -8.902, 3.147], [0.0, -0.89, 3.147], [-1.259, -5.341, 3.147], [-2.518, -8.011, 3.147], [-1.259, -1.78, 3.147], [-2.518, -4.451, 3.147], [1.259, -5.341, 3.147], [0.0, -8.011, 3.147], [-3.777, -5.341, 3.147], [0.0, -4.451, 3.147], [-0.005, -7.119, 4.401], [0.006, -3.562, 4.407], [-2.521, -3.553, 4.398], [-2.52, -10.677, 4.403], [-2.518, -7.119, 4.407], [1.254, -6.227, 4.406], [-1.263, -6.226, 4.403], [-1.253, -2.674, 4.402], [-3.776, -6.226, 4.417], [-1.262, -9.782, 4.408], [0.004, -8.005, 5.657], [-2.521, -4.448, 5.663], [-1.259, -1.785, 5.66], [-1.26, -5.339, 5.672], [0.002, -4.447, 5.671], [-0.001, -0.89, 5.662], [1.263, -5.329, 5.665], [-3.775, -5.34, 5.682], [-2.515, -7.999, 5.68], [-1.255, -8.898, 5.67], [-1.273, -2.692, 6.922], [0.017, -7.103, 6.918], [1.272, -6.211, 6.924], [-3.777, -2.686, 6.928], [2.511, -7.116, 6.926], [-1.25, -6.225, 6.944], [-2.532, -3.577, 6.93], [-0.009, -3.572, 6.949], [-2.511, -7.105, 6.962], [-3.792, -6.24, 6.957], [0.018, -8.02, 8.15], [-1.267, -1.776, 8.162], [-1.23, -8.883, 8.169], [-0.024, -0.907, 8.181], [-1.266, -5.305, 8.217], [-2.489, -8.046, 8.222], [1.281, -5.316, 8.228], [-3.808, -5.313, 8.23], [0.009, -4.483, 8.241], [-2.541, -4.477, 8.234], [1.487, -6.841, 9.5], [-1.346, -6.943, 9.5], [-2.644, -2.912, 9.514], [0.159, -2.91, 9.541], [-2.103, -5.236, 11.281], [-1.098, -8.868, 11.487], [0.086, -6.634, 11.5], [-1.258, -2.769, 11.595], [-0.14, -0.518, 11.678], [-4.073, -6.159, 12.515], [-3.069, -3.599, 12.936], [-1.856, -7.063, 13.028], [-3.009, -9.245, 13.003], [-0.536, -4.929, 13.093], [0.364, -8.056, 13.446], [-1.047, -2.938, 14.335], [0.155, -0.711, 14.36], [1.269, -3.982, 14.605], [-2.601, -5.326, 14.669], [-1.474, -7.364, 15.513], [1.898, -6.154, 15.905], [-0.54, -4.742, 15.948], [0.716, -8.328, 15.959], [-3.012, -3.351, 15.971], [0.386, -2.147, 16.398], [-3.51, -7.735, 17.243], [-2.36, -5.474, 17.292], [-1.238, -8.817, 17.547], [-0.068, -6.577, 17.538], [-1.454, -1.456, 18.491]]}, "structure_relaxed_in_r2scan": {"lattice_angstrom": [[-5.035, -3.561, 0.0], [2.518, -7.121, 0.0], [2.677, 0.85, 30.783]], "species": ["Al", "Al", "Al", "Cu", "Al", "Cu", "Cu", "Cu", "Cu", "Cu", "Cu", "Al", "Al", "Al", "Al", "Al", "C", "C", "C", "C", "C", "C", "C", "C", "C", "C", "C", "C", "C", "C", "C", "C", "C", "C", "C", "C", "C", "C", "C", "C", "C", "C", "C", "C", "C", "C", "C", "C", "C", "C", "C", "C", "C", "C", "C", "C", "C", "C", "C", "C", "C", "C", "C", "C", "C", "C", "C", "C", "C", "C", "C", "C", "C", "C", "C", "C", "C", "C", "C", "C", "C", "C", "C", "C", "C", "C", "C", "C", "C", "C", "C", "C", "C", "C", "C", "C", "C", "C", "C", "C", "C", "C", "C", "C", "C", "C", "C", "C", "C", "C", "C", "C", "C", "C", "C", "C", "C", "C", "C", "C", "C", "C", "C", "C", "C", "C", "C", "C", "C", "C", "C", "C", "C", "C", "C", "C", "C", "C", "C", "C", "C", "C", "C", "C", "C", "C", "Al", "Al", "Al", "Al", "Cu", "Cu", "Cu", "Cu", "Cu", "Al", "Al", "Cu", "Al", "Al", "Al", "Cu", "Cu", "Cu", "Cu", "Al", "Al", "Al", "Cu", "Al", "Al", "Cu", "Cu", "Cu", "Cu", "Al"], "cartesian_positions_angstrom": [[-3.269, -5.357, -12.012], [-0.816, -1.056, -11.925], [-0.777, -6.773, -11.857], [-1.943, -3.278, -11.908], [0.272, -4.23, -11.547], [-2.57, -7.609, -10.436], [1.264, -6.267, -10.439], [-3.843, -3.656, -10.301], [-0.13, -8.541, -10.261], [-1.695, -5.194, -10.142], [0.212, -4.06, -9.083], [-0.08, -1.608, -8.859], [-2.191, -3.131, -8.406], [-2.393, -9.638, -8.366], [-0.075, -6.522, -8.335], [-2.75, -6.483, -8.244], [0.006, -4.525, -6.966], [-1.278, -1.719, -6.934], [-0.01, -7.991, -6.918], [-3.765, -5.286, -6.924], [0.003, -0.887, -6.928], [1.265, -5.352, -6.9], [-2.501, -4.449, -6.908], [-2.524, -8.016, -6.899], [-1.241, -8.863, -6.902], [-1.265, -5.36, -6.897], [-0.005, -3.556, -5.72], [-1.259, -2.675, -5.697], [-3.782, -6.236, -5.687], [-1.246, -9.786, -5.669], [-2.507, -10.665, -5.673], [-2.51, -3.554, -5.662], [1.264, -6.244, -5.654], [0.002, -7.116, -5.642], [-1.26, -6.245, -5.648], [-2.523, -7.118, -5.648], [-3.785, -5.339, -4.415], [0.0, -4.456, -4.422], [-1.253, -1.78, -4.415], [1.261, -5.341, -4.404], [-2.52, -4.454, -4.403], [-1.261, -5.338, -4.403], [-1.259, -8.899, -4.4], [-0.001, -0.892, -4.413], [0.004, -8.02, -4.402], [-2.521, -8.012, -4.4], [0.0, -3.561, -3.147], [-1.259, -6.231, -3.147], [2.518, -7.121, -3.147], [-1.259, -2.67, -3.147], [-2.518, -7.121, -3.147], [1.259, -6.231, -3.147], [-2.518, -3.561, -3.147], [-3.777, -6.231, -3.147], [0.0, -7.121, -3.147], [-1.259, -9.792, -3.147], [-3.777, -5.341, -1.888], [0.0, -4.451, -1.888], [-1.259, -8.902, -1.888], [0.0, -0.89, -1.888], [-1.259, -5.341, -1.888], [-2.518, -8.011, -1.888], [-1.259, -1.78, -1.888], [-2.518, -4.451, -1.888], [1.259, -5.341, -1.888], [0.0, -8.011, -1.888], [-2.518, -3.561, -0.629], [-3.777, -6.231, -0.629], [0.0, -7.121, -0.629], [-1.259, -9.792, -0.629], [0.0, -3.561, -0.629], [-1.259, -6.231, -0.629], [0.0, 0.0, -0.629], [-1.259, -2.67, -0.629], [-2.518, -7.121, -0.629], [1.259, -6.231, -0.629], [-1.259, -1.78, 0.629], [-2.518, -4.451, 0.629], [1.259, -5.341, 0.629], [0.0, -8.011, 0.629], [-3.777, -5.341, 0.629], [0.0, -4.451, 0.629], [-1.259, -8.902, 0.629], [0.0, -0.89, 0.629], [-1.259, -5.341, 0.629], [-2.518, -8.011, 0.629], [0.0, 0.0, 1.888], [-1.259, -2.67, 1.888], [-2.518, -7.121, 1.888], [1.259, -6.231, 1.888], [-2.518, -3.561, 1.888], [-3.777, -6.231, 1.888], [0.0, -7.121, 1.888], [-1.259, -9.792, 1.888], [0.0, -3.561, 1.888], [-1.259, -6.231, 1.888], [-1.259, -8.902, 3.147], [0.0, -0.89, 3.147], [-1.259, -5.341, 3.147], [-2.518, -8.011, 3.147], [-1.259, -1.78, 3.147], [-2.518, -4.451, 3.147], [1.259, -5.341, 3.147], [0.0, -8.011, 3.147], [-3.777, -5.341, 3.147], [0.0, -4.451, 3.147], [0.002, -7.12, 4.403], [-0.0, -3.559, 4.408], [-2.513, -3.565, 4.409], [-2.517, -10.683, 4.408], [-2.512, -7.115, 4.407], [1.26, -6.233, 4.404], [-1.255, -6.231, 4.408], [-1.259, -2.672, 4.406], [-3.777, -6.237, 4.409], [-1.255, -9.801, 4.402], [0.002, -8.012, 5.658], [-2.52, -4.467, 5.67], [-1.258, -1.782, 5.664], [-1.254, -5.335, 5.665], [0.004, -4.455, 5.669], [0.001, -0.898, 5.67], [1.266, -5.333, 5.665], [-3.777, -5.346, 5.673], [-2.516, -8.009, 5.668], [-1.257, -8.898, 5.659], [-1.268, -2.697, 6.92], [0.005, -7.097, 6.908], [1.26, -6.22, 6.918], [-3.771, -2.696, 6.914], [2.513, -7.103, 6.921], [-1.259, -6.227, 6.93], [-2.521, -3.576, 6.922], [0.0, -3.56, 6.934], [-2.51, -7.111, 6.943], [-3.78, -6.24, 6.958], [0.005, -8.01, 8.142], [-1.275, -1.772, 8.154], [-1.239, -8.886, 8.144], [-0.025, -0.902, 8.17], [-1.258, -5.306, 8.202], [-2.498, -8.05, 8.192], [1.271, -5.299, 8.209], [-3.801, -5.297, 8.208], [0.001, -4.477, 8.22], [-2.533, -4.491, 8.222], [1.473, -6.823, 9.506], [-1.351, -6.964, 9.499], [-2.684, -2.935, 9.525], [0.13, -2.876, 9.536], [-2.107, -5.169, 11.238], [-1.127, -8.845, 11.476], [0.06, -6.657, 11.504], [-1.269, -2.764, 11.608], [-0.15, -0.527, 11.66], [-4.105, -6.111, 12.574], [-3.093, -3.584, 12.944], [-1.896, -7.045, 13.001], [-3.034, -9.26, 13.014], [-0.565, -4.934, 13.102], [0.296, -8.06, 13.473], [-1.085, -2.925, 14.337], [0.114, -0.686, 14.366], [1.234, -4.007, 14.589], [-2.647, -5.325, 14.679], [-1.528, -7.359, 15.519], [1.886, -6.14, 15.948], [-0.577, -4.727, 15.953], [0.669, -8.3, 15.958], [-3.061, -3.331, 15.956], [0.347, -2.123, 16.402], [-3.539, -7.703, 17.214], [-2.393, -5.449, 17.308], [-1.264, -8.804, 17.588], [-0.083, -6.562, 17.569], [-1.458, -1.427, 18.486]]}}, {"contact_face": "(110)", "contact_strains_percent": [4.0, -5.3], "area_angstrom2": 35.9, "formula": "C96Al20Cu16", "electron_barrier_eV": 4.27, "hole_barrier_eV": 1.02, "interface_energy_J_per_m2": 3.69, "k_mesh": [6, 6, 1], "largest_force_eV_per_angstrom": 0.21, "relaxation_settled": true, "thickest_mixed_layer_angstrom": 0.0, "contact_atoms": 36, "contact_atoms_over_3.6_angstrom_from_the_semiconductors": 22, "structure_from_the_learned_potential": {"lattice_angstrom": [[5.035, 3.561, 0.0], [-5.035, 3.561, 0.0], [-0.202, 1.394, 29.312]], "species": ["Cu", "Al", "Cu", "Cu", "Al", "Cu", "Cu", "Al", "Al", "Al", "Al", "C", "C", "C", "C", "C", "C", "C", "C", "C", "C", "C", "C", "C", "C", "C", "C", "C", "C", "C", "C", "C", "C", "C", "C", "C", "C", "C", "C", "C", "C", "C", "C", "C", "C", "C", "C", "C", "C", "C", "C", "C", "C", "C", "C", "C", "C", "C", "C", "C", "C", "C", "C", "C", "C", "C", "C", "C", "C", "C", "C", "C", "C", "C", "C", "C", "C", "C", "C", "C", "C", "C", "C", "C", "C", "C", "C", "C", "C", "C", "C", "C", "C", "C", "C", "C", "C", "C", "C", "C", "C", "C", "C", "C", "C", "C", "C", "Al", "Al", "Al", "Cu", "Al", "Cu", "Cu", "Al", "Cu", "Cu", "Al", "Cu", "Al", "Al", "Al", "Cu", "Al", "Cu", "Cu", "Cu", "Al", "Cu", "Al", "Al", "Al"], "cartesian_positions_angstrom": [[1.225, 4.21, -11.798], [2.16, 1.948, -11.358], [-2.638, 2.93, -11.347], [3.334, 4.134, -10.585], [-0.294, 2.645, -10.538], [-0.634, 5.232, -10.283], [-4.37, 3.975, -10.039], [1.988, 5.588, -9.036], [-2.708, 4.559, -8.386], [3.886, 3.735, -8.24], [-0.032, 4.177, -8.19], [-2.523, 2.652, -6.958], [1.231, 5.383, -6.948], [-1.26, 1.791, -6.954], [0.004, 2.64, -6.938], [1.275, 1.826, -6.91], [2.551, 2.648, -6.912], [-0.028, 6.226, -6.895], [-1.252, 5.319, -6.85], [1.258, 4.432, -5.693], [-2.53, 3.555, -5.68], [1.259, 0.888, -5.673], [2.53, 3.566, -5.683], [-1.258, 0.899, -5.666], [-0.003, 0.01, -5.658], [-0.007, 3.548, -5.656], [-1.267, 4.421, -5.633], [2.521, 2.671, -4.411], [-1.259, 1.779, -4.41], [-2.521, 2.66, -4.413], [1.259, 5.337, -4.42], [-0.002, 2.662, -4.406], [-0.0, 6.232, -4.401], [1.259, 1.784, -4.413], [-1.261, 5.337, -4.396], [-2.518, 3.561, -3.147], [1.259, 4.451, -3.147], [0.0, 0.0, -3.147], [-1.259, 4.451, -3.147], [0.0, 3.561, -3.147], [-1.259, 0.89, -3.147], [2.518, 3.561, -3.147], [1.259, 0.89, -3.147], [-1.259, 5.341, -1.888], [-2.518, 2.67, -1.888], [1.259, 1.78, -1.888], [0.0, 6.231, -1.888], [1.259, 5.341, -1.888], [0.0, 2.67, -1.888], [-1.259, 1.78, -1.888], [2.518, 2.67, -1.888], [0.0, 0.0, -0.629], [-1.259, 4.451, -0.629], [2.518, 3.561, -0.629], [1.259, 0.89, -0.629], [-2.518, 3.561, -0.629], [1.259, 4.451, -0.629], [0.0, 3.561, -0.629], [-1.259, 0.89, -0.629], [1.259, 1.78, 0.629], [0.0, 6.231, 0.629], [-1.259, 1.78, 0.629], [2.518, 2.67, 0.629], [-1.259, 5.341, 0.629], [-2.518, 2.67, 0.629], [1.259, 5.341, 0.629], [0.0, 2.67, 0.629], [2.518, 3.561, 1.888], [1.259, 0.89, 1.888], [0.0, 3.561, 1.888], [-1.259, 0.89, 1.888], [0.0, 0.0, 1.888], [-1.259, 4.451, 1.888], [-2.518, 3.561, 1.888], [1.259, 4.451, 1.888], [-1.259, 1.78, 3.147], [2.518, 2.67, 3.147], [1.259, 5.341, 3.147], [0.0, 2.67, 3.147], [1.259, 1.78, 3.147], [0.0, 6.231, 3.147], [-1.259, 5.341, 3.147], [-2.518, 2.67, 3.147], [3.772, 4.452, 4.404], [1.258, 4.445, 4.406], [-3.775, 4.444, 4.413], [-0.009, -0.002, 4.401], [0.0, 3.557, 4.403], [-2.516, 3.564, 4.418], [-1.264, 4.449, 4.413], [2.518, 3.564, 4.428], [1.247, 5.348, 5.652], [-0.012, 6.229, 5.659], [0.01, 2.677, 5.661], [-1.25, 1.791, 5.647], [-2.52, 2.676, 5.674], [1.251, 1.775, 5.687], [-1.267, 5.332, 5.692], [2.507, 2.658, 5.72], [1.24, 4.466, 6.909], [3.796, 4.457, 6.892], [0.005, 3.551, 6.939], [-0.017, 0.0, 6.924], [-3.8, 4.414, 6.944], [-1.262, 4.406, 6.943], [2.51, 3.624, 6.958], [-2.534, 3.59, 6.958], [-2.479, 1.857, 8.203], [-0.151, 5.566, 8.242], [0.312, 2.067, 8.312], [2.534, 3.166, 9.222], [-2.232, 4.256, 9.216], [-1.27, 2.024, 10.164], [0.105, 4.364, 10.408], [-0.307, 6.919, 10.605], [1.085, 1.878, 10.709], [-3.028, 3.093, 11.419], [2.29, 4.092, 11.617], [-1.825, 5.354, 11.88], [-0.626, 2.864, 12.381], [0.303, 5.469, 12.842], [-3.75, 4.586, 13.219], [-2.601, 2.017, 13.788], [3.294, 3.294, 14.118], [-1.408, 4.326, 14.286], [-0.404, 1.93, 14.709], [0.589, 6.648, 15.137], [0.92, 4.114, 15.343], [1.782, 1.838, 15.652], [-2.094, 2.825, 16.198], [-1.126, 5.519, 16.588], [-0.201, 0.995, 17.039]]}, "structure_relaxed_in_r2scan": {"lattice_angstrom": [[5.035, 3.561, 0.0], [-5.035, 3.561, 0.0], [-0.1, 1.171, 29.259]], "species": ["Cu", "Al", "Cu", "Cu", "Al", "Cu", "Cu", "Al", "Al", "Al", "Al", "C", "C", "C", "C", "C", "C", "C", "C", "C", "C", "C", "C", "C", "C", "C", "C", "C", "C", "C", "C", "C", "C", "C", "C", "C", "C", "C", "C", "C", "C", "C", "C", "C", "C", "C", "C", "C", "C", "C", "C", "C", "C", "C", "C", "C", "C", "C", "C", "C", "C", "C", "C", "C", "C", "C", "C", "C", "C", "C", "C", "C", "C", "C", "C", "C", "C", "C", "C", "C", "C", "C", "C", "C", "C", "C", "C", "C", "C", "C", "C", "C", "C", "C", "C", "C", "C", "C", "C", "C", "C", "C", "C", "C", "C", "C", "C", "Al", "Al", "Al", "Cu", "Al", "Cu", "Cu", "Al", "Cu", "Cu", "Al", "Cu", "Al", "Al", "Al", "Cu", "Al", "Cu", "Cu", "Cu", "Al", "Cu", "Al", "Al", "Al"], "cartesian_positions_angstrom": [[1.243, 4.34, -11.762], [2.168, 2.066, -11.335], [-2.626, 3.058, -11.254], [3.367, 4.265, -10.616], [-0.272, 2.767, -10.478], [-0.586, 5.38, -10.251], [-4.38, 4.092, -10.018], [1.915, 5.632, -9.058], [-2.682, 4.606, -8.404], [3.887, 3.747, -8.242], [-0.056, 4.184, -8.168], [-2.516, 2.65, -6.954], [1.233, 5.399, -6.945], [-1.262, 1.803, -6.935], [0.002, 2.63, -6.934], [1.269, 1.829, -6.91], [2.547, 2.655, -6.906], [-0.03, 6.233, -6.884], [-1.256, 5.326, -6.841], [1.256, 4.435, -5.685], [-2.532, 3.563, -5.676], [1.254, 0.893, -5.677], [2.525, 3.578, -5.673], [-1.267, 0.899, -5.662], [-0.01, 0.018, -5.658], [-0.0, 3.55, -5.651], [-1.262, 4.416, -5.639], [2.521, 2.669, -4.406], [-1.258, 1.786, -4.407], [-2.522, 2.66, -4.41], [1.259, 5.341, -4.416], [0.004, 2.662, -4.4], [0.002, 6.229, -4.4], [1.263, 1.786, -4.404], [-1.258, 5.338, -4.4], [-2.518, 3.561, -3.147], [1.259, 4.451, -3.147], [0.0, 0.0, -3.147], [-1.259, 4.451, -3.147], [0.0, 3.561, -3.147], [-1.259, 0.89, -3.147], [2.518, 3.561, -3.147], [1.259, 0.89, -3.147], [-1.259, 5.341, -1.888], [-2.518, 2.67, -1.888], [1.259, 1.78, -1.888], [0.0, 6.231, -1.888], [1.259, 5.341, -1.888], [0.0, 2.67, -1.888], [-1.259, 1.78, -1.888], [2.518, 2.67, -1.888], [0.0, 0.0, -0.629], [-1.259, 4.451, -0.629], [2.518, 3.561, -0.629], [1.259, 0.89, -0.629], [-2.518, 3.561, -0.629], [1.259, 4.451, -0.629], [0.0, 3.561, -0.629], [-1.259, 0.89, -0.629], [1.259, 1.78, 0.629], [0.0, 6.231, 0.629], [-1.259, 1.78, 0.629], [2.518, 2.67, 0.629], [-1.259, 5.341, 0.629], [-2.518, 2.67, 0.629], [1.259, 5.341, 0.629], [0.0, 2.67, 0.629], [2.518, 3.561, 1.888], [1.259, 0.89, 1.888], [0.0, 3.561, 1.888], [-1.259, 0.89, 1.888], [0.0, 0.0, 1.888], [-1.259, 4.451, 1.888], [-2.518, 3.561, 1.888], [1.259, 4.451, 1.888], [-1.259, 1.78, 3.147], [2.518, 2.67, 3.147], [1.259, 5.341, 3.147], [0.0, 2.67, 3.147], [1.259, 1.78, 3.147], [0.0, 6.231, 3.147], [-1.259, 5.341, 3.147], [-2.518, 2.67, 3.147], [3.775, 4.448, 4.398], [1.261, 4.446, 4.402], [-3.773, 4.445, 4.405], [-0.003, 0.005, 4.403], [0.002, 3.566, 4.402], [-2.52, 3.564, 4.408], [-1.266, 4.444, 4.41], [2.518, 3.562, 4.419], [1.255, 5.354, 5.647], [-0.006, 6.219, 5.65], [0.006, 2.666, 5.653], [-1.254, 1.795, 5.644], [-2.52, 2.668, 5.662], [1.254, 1.774, 5.673], [-1.263, 5.34, 5.685], [2.509, 2.646, 5.711], [1.25, 4.453, 6.891], [3.789, 4.437, 6.865], [0.017, 3.546, 6.912], [-0.016, 0.023, 6.904], [-3.8, 4.417, 6.929], [-1.247, 4.388, 6.937], [2.523, 3.614, 6.939], [-2.533, 3.591, 6.96], [-2.418, 1.851, 8.184], [-0.166, 5.594, 8.218], [0.468, 2.156, 8.342], [2.613, 3.163, 9.257], [-2.134, 4.197, 9.318], [-1.21, 1.912, 10.185], [0.224, 4.22, 10.388], [-0.21, 6.831, 10.598], [1.184, 1.79, 10.764], [-2.938, 2.998, 11.442], [2.404, 3.977, 11.674], [-1.709, 5.224, 11.908], [-0.525, 2.786, 12.382], [0.408, 5.374, 12.84], [-3.626, 4.516, 13.235], [-2.49, 1.913, 13.783], [3.387, 3.184, 14.125], [-1.275, 4.216, 14.329], [-0.294, 1.831, 14.703], [0.696, 6.57, 15.101], [1.045, 4.023, 15.388], [1.895, 1.743, 15.677], [-1.98, 2.741, 16.198], [-1.01, 5.429, 16.603], [-0.08, 0.887, 17.014]]}}, {"contact_face": "(31-1)", "contact_strains_percent": [-1.3, -5.5], "area_angstrom2": 44.8, "formula": "C150Al24Cu20", "electron_barrier_eV": 4.25, "hole_barrier_eV": 1.05, "interface_energy_J_per_m2": 3.87, "k_mesh": [4, 4, 1], "largest_force_eV_per_angstrom": 0.199, "relaxation_settled": true, "thickest_mixed_layer_angstrom": 0.0, "contact_atoms": 44, "contact_atoms_over_3.6_angstrom_from_the_semiconductors": 29, "structure_from_the_learned_potential": {"lattice_angstrom": [[-5.035, 3.561, 0.0], [-2.518, -7.121, 0.0], [-1.3, 5.029, 33.272]], "species": ["Cu", "Cu", "Al", "Cu", "Cu", "Al", "Al", "Al", "Al", "C", "C", "C", "C", "C", "C", "C", "C", "C", "C", "C", "C", "C", "C", "C", "C", "C", "C", "C", "C", "C", "C", "C", "C", "C", "C", "C", "C", "C", "C", "C", "C", "C", "C", "C", "C", "C", "C", "C", "C", "C", "C", "C", "C", "C", "C", "C", "C", "C", "C", "C", "C", "C", "C", "C", "C", "C", "C", "C", "C", "C", "C", "C", "C", "C", "C", "C", "C", "C", "C", "C", "C", "C", "C", "C", "C", "C", "C", "C", "C", "C", "C", "C", "C", "C", "C", "C", "C", "C", "C", "C", "C", "C", "C", "C", "C", "C", "C", "C", "C", "C", "C", "C", "C", "C", "C", "C", "C", "C", "C", "C", "C", "C", "C", "C", "C", "C", "C", "C", "C", "C", "C", "C", "C", "C", "C", "C", "C", "C", "C", "C", "C", "C", "C", "C", "C", "C", "C", "C", "C", "C", "C", "C", "C", "C", "C", "C", "C", "C", "C", "Al", "Al", "Al", "Al", "Cu", "Cu", "Al", "Cu", "Cu", "Al", "Al", "Cu", "Cu", "Al", "Al", "Cu", "Al", "Cu", "Cu", "Al", "Al", "Cu", "Cu", "Al", "Al", "Cu", "Al", "Cu", "Cu", "Al", "Al", "Cu", "Cu", "Al", "Al"], "cartesian_positions_angstrom": [[-3.173, -1.409, -11.802], [-2.306, -3.656, -11.538], [-1.07, -0.099, -11.544], [-6.54, -2.441, -11.307], [-3.04, 0.498, -10.163], [-6.356, -4.384, -9.614], [-2.916, -5.027, -9.56], [-5.077, -1.549, -9.583], [-2.315, -1.826, -9.591], [-5.036, -0.006, -8.233], [-1.255, -2.724, -8.19], [-2.502, 0.012, -8.2], [-1.24, 0.85, -8.185], [-7.526, -3.524, -8.155], [-3.77, 0.827, -8.207], [-5.051, -3.515, -8.199], [-3.773, -2.685, -8.194], [-2.525, -3.579, -8.162], [-6.294, -2.648, -8.112], [-5.015, 2.66, -6.935], [-3.76, 1.784, -6.966], [-1.243, -1.793, -6.94], [-5.027, -4.449, -6.955], [-2.503, -0.917, -6.942], [-2.53, -4.453, -6.902], [-5.039, -0.882, -6.924], [-3.771, -5.345, -6.923], [-3.781, -1.769, -6.93], [-6.296, -1.75, -6.9], [-3.765, 0.897, -5.684], [-1.25, -2.671, -5.669], [-2.511, -0.004, -5.675], [-5.034, -3.565, -5.674], [-5.02, 0.006, -5.68], [-1.256, 0.886, -5.666], [-5.034, 3.552, -5.666], [-3.782, -2.667, -5.67], [-2.522, -3.56, -5.657], [-6.292, -2.665, -5.657], [-3.765, 1.779, -4.415], [-1.254, -1.784, -4.41], [-3.771, -5.342, -4.414], [-5.028, -4.455, -4.417], [-3.786, -1.781, -4.412], [-5.038, -0.882, -4.418], [-2.52, -0.899, -4.41], [-2.514, -4.45, -4.398], [-6.294, -1.782, -4.399], [-5.028, 2.664, -4.413], [-2.518, 0.0, -3.147], [-3.777, -2.67, -3.147], [-5.036, -3.561, -3.147], [-3.777, 0.89, -3.147], [0.0, 0.0, -3.147], [-1.259, -2.67, -3.147], [-2.518, -3.561, -3.147], [-1.259, 0.89, -3.147], [-5.036, 0.0, -3.147], [-6.294, -2.67, -3.147], [-3.777, -5.341, -1.888], [-2.518, -0.89, -1.888], [-3.777, -1.78, -1.888], [-5.036, -4.451, -1.888], [-6.294, -1.78, -1.888], [-5.036, 2.67, -1.888], [-1.259, -1.78, -1.888], [-2.518, -4.451, -1.888], [-3.777, 1.78, -1.888], [-5.036, -0.89, -1.888], [-2.518, -3.561, -0.629], [-1.259, 0.89, -0.629], [-2.518, 0.0, -0.629], [-3.777, -2.67, -0.629], [-5.036, 0.0, -0.629], [-6.294, -2.67, -0.629], [0.0, 0.0, -0.629], [-1.259, -2.67, -0.629], [-5.036, -3.561, -0.629], [-3.777, 0.89, -0.629], [-1.259, -1.78, 0.629], [-2.518, -4.451, 0.629], [-3.777, -5.341, 0.629], [-2.518, -0.89, 0.629], [-3.777, 1.78, 0.629], [-5.036, -0.89, 0.629], [-6.294, -1.78, 0.629], [-5.036, 2.67, 0.629], [-3.777, -1.78, 0.629], [-5.036, -4.451, 0.629], [0.0, 0.0, 1.888], [-1.259, -2.67, 1.888], [-2.518, -3.561, 1.888], [-1.259, 0.89, 1.888], [-5.036, -3.561, 1.888], [-3.777, 0.89, 1.888], [-5.036, 0.0, 1.888], [-6.294, -2.67, 1.888], [-2.518, 0.0, 1.888], [-3.777, -2.67, 1.888], [-6.294, -1.78, 3.147], [-5.036, 2.67, 3.147], [-1.259, -1.78, 3.147], [-2.518, -4.451, 3.147], [-3.777, -1.78, 3.147], [-5.036, -4.451, 3.147], [-3.777, 1.78, 3.147], [-5.036, -0.89, 3.147], [-3.777, -5.341, 3.147], [-2.518, -0.89, 3.147], [-2.517, -3.557, 4.402], [-5.035, -3.56, 4.407], [-2.517, -7.12, 4.401], [-5.032, -0.002, 4.414], [-2.52, -0.001, 4.405], [-1.26, 0.885, 4.402], [-1.253, -2.675, 4.401], [-6.292, -2.671, 4.398], [-3.778, 0.889, 4.406], [-3.779, -2.672, 4.407], [-2.519, -4.444, 5.664], [-5.036, -4.454, 5.656], [-5.034, 2.672, 5.656], [-1.253, -1.791, 5.664], [-3.778, 1.777, 5.658], [-2.515, -0.895, 5.662], [-3.776, -1.782, 5.658], [-3.775, -5.346, 5.654], [-5.031, -0.895, 5.667], [-6.295, -1.782, 5.661], [-7.546, -3.561, 6.913], [-5.045, -3.566, 6.921], [-3.765, 0.887, 6.916], [-1.262, -2.68, 6.93], [-1.261, 0.888, 6.908], [-3.779, -2.671, 6.916], [-2.512, -0.017, 6.921], [-6.293, -2.662, 6.921], [-2.517, -3.56, 6.923], [-5.034, -0.004, 6.928], [-3.787, -5.329, 8.173], [-5.043, 2.657, 8.183], [-3.77, 1.79, 8.182], [-2.508, -0.928, 8.18], [-5.041, -4.441, 8.187], [-3.779, -1.79, 8.191], [-1.248, -1.805, 8.199], [-2.513, -4.443, 8.194], [-6.293, -1.774, 8.198], [-5.028, -0.893, 8.206], [-1.273, 0.878, 9.416], [-2.543, -7.106, 9.433], [-2.506, -0.006, 9.419], [-3.744, 0.869, 9.432], [-6.322, -2.702, 9.454], [-3.781, -2.702, 9.464], [-5.056, -3.53, 9.471], [-5.003, 0.031, 9.488], [-2.514, -3.545, 9.498], [-1.242, -2.703, 9.518], [-2.4, -5.158, 10.764], [-3.954, -1.142, 10.751], [-1.099, -1.146, 10.812], [-5.227, -5.048, 10.77], [-7.373, -3.511, 12.666], [-3.757, -4.821, 12.756], [-4.901, -2.583, 12.919], [-3.697, 1.372, 12.906], [-2.874, -1.031, 12.918], [-2.451, -3.227, 13.996], [-1.77, 0.64, 14.304], [-5.726, 1.961, 14.31], [-6.781, -1.933, 14.434], [-4.735, -0.204, 14.614], [-5.99, -4.341, 14.864], [-4.569, -2.416, 15.544], [-2.43, -1.328, 15.928], [-3.693, -4.656, 15.812], [-0.404, 0.14, 16.302], [-6.538, -1.426, 16.918], [-5.043, 1.458, 17.054], [-5.7, -3.875, 17.337], [-4.222, -0.72, 17.389], [-2.345, 1.045, 17.6], [-3.394, -3.159, 17.754], [-1.938, -1.169, 18.426], [-7.476, -3.383, 18.867], [-6.22, 0.105, 18.855], [-5.418, -2.135, 19.189], [-3.967, -0.15, 19.831], [-5.038, -4.401, 19.913], [-3.155, -2.587, 20.119], [-1.662, 0.543, 20.399], [-2.383, -4.76, 20.75], [-5.866, 1.64, 20.821]]}, "structure_relaxed_in_r2scan": {"lattice_angstrom": [[-5.035, 3.561, 0.0], [-2.518, -7.121, 0.0], [-1.532, 4.943, 33.203]], "species": ["Cu", "Cu", "Al", "Cu", "Cu", "Al", "Al", "Al", "Al", "C", "C", "C", "C", "C", "C", "C", "C", "C", "C", "C", "C", "C", "C", "C", "C", "C", "C", "C", "C", "C", "C", "C", "C", "C", "C", "C", "C", "C", "C", "C", "C", "C", "C", "C", "C", "C", "C", "C", "C", "C", "C", "C", "C", "C", "C", "C", "C", "C", "C", "C", "C", "C", "C", "C", "C", "C", "C", "C", "C", "C", "C", "C", "C", "C", "C", "C", "C", "C", "C", "C", "C", "C", "C", "C", "C", "C", "C", "C", "C", "C", "C", "C", "C", "C", "C", "C", "C", "C", "C", "C", "C", "C", "C", "C", "C", "C", "C", "C", "C", "C", "C", "C", "C", "C", "C", "C", "C", "C", "C", "C", "C", "C", "C", "C", "C", "C", "C", "C", "C", "C", "C", "C", "C", "C", "C", "C", "C", "C", "C", "C", "C", "C", "C", "C", "C", "C", "C", "C", "C", "C", "C", "C", "C", "C", "C", "C", "C", "C", "C", "Al", "Al", "Al", "Al", "Cu", "Cu", "Al", "Cu", "Cu", "Al", "Al", "Cu", "Cu", "Al", "Al", "Cu", "Al", "Cu", "Cu", "Al", "Al", "Cu", "Cu", "Al", "Al", "Cu", "Al", "Cu", "Cu", "Al", "Al", "Cu", "Cu", "Al", "Al"], "cartesian_positions_angstrom": [[-2.929, -1.318, -11.87], [-2.155, -3.585, -11.49], [-0.97, 0.094, -11.546], [-6.447, -2.368, -11.316], [-2.968, 0.539, -10.157], [-6.321, -4.344, -9.636], [-2.849, -5.055, -9.542], [-5.075, -1.548, -9.545], [-2.279, -1.795, -9.571], [-5.037, 0.006, -8.214], [-1.259, -2.726, -8.182], [-2.496, 0.033, -8.179], [-1.233, 0.851, -8.171], [-7.529, -3.531, -8.152], [-3.766, 0.819, -8.182], [-5.056, -3.521, -8.188], [-3.78, -2.69, -8.193], [-2.531, -3.582, -8.149], [-6.301, -2.635, -8.099], [-5.025, 2.648, -6.941], [-3.768, 1.787, -6.957], [-1.251, -1.796, -6.94], [-5.034, -4.455, -6.945], [-2.51, -0.923, -6.94], [-2.53, -4.456, -6.893], [-5.037, -0.883, -6.913], [-3.778, -5.336, -6.924], [-3.783, -1.774, -6.932], [-6.298, -1.751, -6.885], [-3.769, 0.882, -5.675], [-1.256, -2.673, -5.662], [-2.515, -0.004, -5.674], [-5.036, -3.56, -5.67], [-5.028, 0.007, -5.661], [-1.26, 0.878, -5.67], [-5.032, 3.554, -5.668], [-3.779, -2.672, -5.667], [-2.523, -3.555, -5.654], [-6.294, -2.671, -5.649], [-3.77, 1.782, -4.412], [-1.254, -1.778, -4.407], [-3.776, -5.344, -4.408], [-5.032, -4.451, -4.409], [-3.78, -1.78, -4.408], [-5.035, -0.891, -4.401], [-2.518, -0.897, -4.408], [-2.52, -4.45, -4.401], [-6.296, -1.778, -4.397], [-5.03, 2.668, -4.407], [-2.518, 0.0, -3.147], [-3.777, -2.67, -3.147], [-5.036, -3.561, -3.147], [-3.777, 0.89, -3.147], [0.0, 0.0, -3.147], [-1.259, -2.67, -3.147], [-2.518, -3.561, -3.147], [-1.259, 0.89, -3.147], [-5.036, 0.0, -3.147], [-6.294, -2.67, -3.147], [-3.777, -5.341, -1.888], [-2.518, -0.89, -1.888], [-3.777, -1.78, -1.888], [-5.036, -4.451, -1.888], [-6.294, -1.78, -1.888], [-5.036, 2.67, -1.888], [-1.259, -1.78, -1.888], [-2.518, -4.451, -1.888], [-3.777, 1.78, -1.888], [-5.036, -0.89, -1.888], [-2.518, -3.561, -0.629], [-1.259, 0.89, -0.629], [-2.518, 0.0, -0.629], [-3.777, -2.67, -0.629], [-5.036, 0.0, -0.629], [-6.294, -2.67, -0.629], [0.0, 0.0, -0.629], [-1.259, -2.67, -0.629], [-5.036, -3.561, -0.629], [-3.777, 0.89, -0.629], [-1.259, -1.78, 0.629], [-2.518, -4.451, 0.629], [-3.777, -5.341, 0.629], [-2.518, -0.89, 0.629], [-3.777, 1.78, 0.629], [-5.036, -0.89, 0.629], [-6.294, -1.78, 0.629], [-5.036, 2.67, 0.629], [-3.777, -1.78, 0.629], [-5.036, -4.451, 0.629], [0.0, 0.0, 1.888], [-1.259, -2.67, 1.888], [-2.518, -3.561, 1.888], [-1.259, 0.89, 1.888], [-5.036, -3.561, 1.888], [-3.777, 0.89, 1.888], [-5.036, 0.0, 1.888], [-6.294, -2.67, 1.888], [-2.518, 0.0, 1.888], [-3.777, -2.67, 1.888], [-6.294, -1.78, 3.147], [-5.036, 2.67, 3.147], [-1.259, -1.78, 3.147], [-2.518, -4.451, 3.147], [-3.777, -1.78, 3.147], [-5.036, -4.451, 3.147], [-3.777, 1.78, 3.147], [-5.036, -0.89, 3.147], [-3.777, -5.341, 3.147], [-2.518, -0.89, 3.147], [-2.518, -3.561, 4.409], [-5.037, -3.56, 4.408], [-2.52, -7.12, 4.404], [-5.034, -0.002, 4.409], [-2.518, -0.003, 4.41], [-1.261, 0.891, 4.405], [-1.257, -2.674, 4.406], [-6.295, -2.669, 4.408], [-3.775, 0.891, 4.405], [-3.777, -2.671, 4.408], [-2.518, -4.456, 5.668], [-5.036, -4.454, 5.662], [-5.038, 2.667, 5.659], [-1.26, -1.785, 5.669], [-3.779, 1.779, 5.664], [-2.518, -0.897, 5.67], [-3.775, -1.786, 5.673], [-3.78, -5.342, 5.668], [-5.03, -0.893, 5.671], [-6.293, -1.778, 5.671], [-7.554, -3.556, 6.916], [-5.034, -3.556, 6.926], [-3.777, 0.882, 6.916], [-1.264, -2.681, 6.936], [-1.259, 0.882, 6.922], [-3.77, -2.683, 6.933], [-2.519, -0.004, 6.93], [-6.29, -2.672, 6.927], [-2.518, -3.568, 6.936], [-5.039, -0.003, 6.934], [-3.783, -5.335, 8.183], [-5.046, 2.66, 8.158], [-3.782, 1.808, 8.149], [-2.517, -0.908, 8.199], [-5.036, -4.451, 8.173], [-3.772, -1.789, 8.196], [-1.26, -1.785, 8.201], [-2.514, -4.466, 8.202], [-6.29, -1.775, 8.204], [-5.021, -0.911, 8.2], [-1.267, 0.859, 9.433], [-2.535, -7.127, 9.419], [-2.543, 0.034, 9.443], [-3.783, 0.918, 9.376], [-6.302, -2.728, 9.427], [-3.772, -2.718, 9.47], [-5.042, -3.536, 9.464], [-5.009, 0.022, 9.442], [-2.506, -3.535, 9.484], [-1.241, -2.721, 9.481], [-2.31, -5.189, 10.791], [-3.778, -1.074, 10.748], [-0.243, -1.544, 10.783], [-5.034, -5.105, 10.771], [-7.347, -3.556, 12.67], [-3.685, -4.859, 12.769], [-4.97, -2.756, 12.842], [-3.814, 1.288, 12.806], [-3.17, -1.119, 13.187], [-2.54, -3.282, 14.137], [-1.823, 0.602, 14.218], [-5.825, 1.932, 14.286], [-6.849, -1.989, 14.427], [-4.912, -0.212, 14.679], [-6.101, -4.404, 14.842], [-4.646, -2.459, 15.492], [-2.564, -1.263, 15.875], [-3.807, -4.72, 15.806], [-0.529, 0.132, 16.331], [-6.626, -1.451, 16.898], [-5.159, 1.433, 16.932], [-5.778, -3.881, 17.284], [-4.325, -0.728, 17.404], [-2.451, 1.054, 17.64], [-3.465, -3.146, 17.691], [-2.01, -1.172, 18.36], [-7.552, -3.426, 18.84], [-6.284, 0.134, 18.818], [-5.531, -2.118, 19.155], [-4.036, -0.127, 19.793], [-5.074, -4.384, 19.87], [-3.241, -2.565, 20.049], [-1.718, 0.558, 20.407], [-2.46, -4.734, 20.671], [-5.959, 1.691, 20.784]]}}, {"contact_face": "(310)", "contact_strains_percent": [4.0, -3.6], "area_angstrom2": 53.8, "formula": "C156Al24Cu23", "electron_barrier_eV": 4.25, "hole_barrier_eV": 1.04, "interface_energy_J_per_m2": 3.96, "k_mesh": [4, 4, 1], "largest_force_eV_per_angstrom": 0.333, "relaxation_settled": true, "thickest_mixed_layer_angstrom": 0.0, "contact_atoms": 47, "contact_atoms_over_3.6_angstrom_from_the_semiconductors": 28, "structure_from_the_learned_potential": {"lattice_angstrom": [[0.0, 7.121, 0.0], [-7.553, -3.561, 0.0], [-3.532, -4.319, 28.909]], "species": ["Cu", "Al", "Cu", "Cu", "Cu", "Al", "Cu", "Cu", "Cu", "Cu", "Al", "Al", "Al", "Al", "C", "C", "C", "C", "C", "C", "C", "C", "C", "C", "C", "C", "C", "C", "C", "C", "C", "C", "C", "C", "C", "C", "C", "C", "C", "C", "C", "C", "C", "C", "C", "C", "C", "C", "C", "C", "C", "C", "C", "C", "C", "C", "C", "C", "C", "C", "C", "C", "C", "C", "C", "C", "C", "C", "C", "C", "C", "C", "C", "C", "C", "C", "C", "C", "C", "C", "C", "C", "C", "C", "C", "C", "C", "C", "C", "C", "C", "C", "C", "C", "C", "C", "C", "C", "C", "C", "C", "C", "C", "C", "C", "C", "C", "C", "C", "C", "C", "C", "C", "C", "C", "C", "C", "C", "C", "C", "C", "C", "C", "C", "C", "C", "C", "C", "C", "C", "C", "C", "C", "C", "C", "C", "C", "C", "C", "C", "C", "C", "C", "C", "C", "C", "C", "C", "C", "C", "C", "C", "C", "C", "C", "C", "C", "C", "C", "C", "C", "C", "C", "C", "C", "C", "C", "C", "C", "C", "Al", "Al", "Al", "Al", "Cu", "Cu", "Cu", "Al", "Cu", "Cu", "Al", "Al", "Al", "Cu", "Cu", "Al", "Cu", "Al", "Cu", "Cu", "Al", "Al", "Al", "Cu", "Cu", "Al", "Cu", "Al", "Cu", "Cu", "Al", "Al", "Al"], "cartesian_positions_angstrom": [[-1.858, -0.254, -10.896], [-7.056, -2.875, -10.748], [-4.35, 0.676, -10.621], [-4.709, 3.265, -10.502], [-6.807, 1.828, -10.459], [-2.45, 2.275, -10.288], [-0.157, 3.067, -10.115], [-5.263, -1.495, -9.823], [-1.047, 0.815, -8.728], [-6.342, 3.732, -8.4], [-3.416, 0.263, -8.368], [-6.208, 0.25, -8.318], [-3.936, 3.769, -8.28], [-1.275, 3.745, -8.207], [-1.254, 5.378, -6.999], [-1.263, 1.816, -6.948], [-6.28, 1.781, -6.961], [-3.769, -1.788, -6.954], [-5.03, -0.935, -6.948], [-3.769, 1.786, -6.949], [-6.3, -1.768, -6.933], [-2.526, -0.915, -6.96], [-7.531, 2.614, -6.919], [-5.034, 2.646, -6.919], [-7.544, -0.893, -6.91], [-2.529, 2.678, -6.909], [-1.26, 0.885, -5.7], [-7.56, 3.564, -5.699], [-2.515, -0.01, -5.69], [-6.303, -2.681, -5.683], [-3.772, 0.879, -5.673], [-5.047, 3.556, -5.668], [-5.037, -0.003, -5.677], [-3.794, 4.449, -5.664], [-1.257, 4.457, -5.664], [0.004, 3.573, -5.652], [-2.525, 3.574, -5.656], [-6.291, 0.884, -5.655], [-1.258, 1.777, -4.418], [-5.036, 2.67, -4.408], [-2.516, -0.892, -4.409], [-3.776, 1.778, -4.412], [-6.296, -1.783, -4.415], [-5.032, -0.895, -4.409], [-0.004, 6.234, -4.414], [-1.258, 5.344, -4.412], [-3.776, -1.785, -4.408], [-0.001, 2.67, -4.407], [-6.296, 1.782, -4.405], [-2.517, 2.669, -4.4], [0.0, 0.0, -3.147], [-1.259, 4.451, -3.147], [0.0, 3.561, -3.147], [-1.259, 0.89, -3.147], [-5.036, 3.561, -3.147], [-6.294, 0.89, -3.147], [-5.036, 0.0, -3.147], [-6.294, -2.67, -3.147], [-2.518, 3.561, -3.147], [-3.777, 0.89, -3.147], [-2.518, 0.0, -3.147], [-3.777, 4.451, -3.147], [-6.294, -1.78, -1.888], [0.0, 6.231, -1.888], [-6.294, 1.78, -1.888], [0.0, 2.67, -1.888], [-3.777, -1.78, -1.888], [-5.036, 2.67, -1.888], [-3.777, 1.78, -1.888], [-5.036, -0.89, -1.888], [-1.259, 5.341, -1.888], [-2.518, 2.67, -1.888], [-1.259, 1.78, -1.888], [-2.518, -0.89, -1.888], [-5.036, 0.0, -0.629], [-6.294, -2.67, -0.629], [-5.036, 3.561, -0.629], [-6.294, 0.89, -0.629], [-2.518, 0.0, -0.629], [-3.777, 4.451, -0.629], [-2.518, 3.561, -0.629], [-3.777, 0.89, -0.629], [0.0, 0.0, -0.629], [-1.259, 4.451, -0.629], [0.0, 3.561, -0.629], [-1.259, 0.89, -0.629], [-3.777, 1.78, 0.629], [-5.036, -0.89, 0.629], [-3.777, -1.78, 0.629], [-5.036, 2.67, 0.629], [-1.259, 1.78, 0.629], [-2.518, -0.89, 0.629], [-1.259, 5.341, 0.629], [-2.518, 2.67, 0.629], [-6.294, -1.78, 0.629], [-7.553, 2.67, 0.629], [-6.294, 1.78, 0.629], [-7.553, -0.89, 0.629], [-2.518, 3.561, 1.888], [-3.777, 0.89, 1.888], [-2.518, 0.0, 1.888], [-3.777, 4.451, 1.888], [0.0, 3.561, 1.888], [-1.259, 0.89, 1.888], [0.0, 0.0, 1.888], [-1.259, 4.451, 1.888], [-5.036, 0.0, 1.888], [-6.294, -2.67, 1.888], [-5.036, 3.561, 1.888], [-6.294, 0.89, 1.888], [-1.259, 5.341, 3.147], [-2.518, 2.67, 3.147], [-1.259, 1.78, 3.147], [-2.518, -0.89, 3.147], [-6.294, 1.78, 3.147], [-7.553, -0.89, 3.147], [-6.294, -1.78, 3.147], [-7.553, 2.67, 3.147], [-3.777, 1.78, 3.147], [-5.036, -0.89, 3.147], [-3.777, -1.78, 3.147], [-5.036, 2.67, 3.147], [-5.036, 3.562, 4.403], [-3.776, 4.451, 4.404], [-3.777, 0.891, 4.404], [-6.293, -2.667, 4.411], [-6.294, 0.89, 4.408], [-1.256, 4.447, 4.404], [-2.515, 0.005, 4.405], [-2.517, 3.56, 4.404], [-7.551, -0.003, 4.411], [-5.036, 0.001, 4.406], [-1.253, 0.889, 4.403], [0.007, -0.001, 4.409], [-5.034, 2.675, 5.657], [-3.776, 1.778, 5.659], [-3.775, -1.777, 5.659], [-6.295, 1.78, 5.663], [-2.52, -0.891, 5.666], [-2.52, 2.68, 5.666], [-1.26, 5.341, 5.662], [-6.298, -1.774, 5.671], [-1.264, 1.774, 5.665], [-7.558, -0.892, 5.675], [-0.002, 6.232, 5.672], [-5.034, -0.892, 5.664], [-5.028, 3.583, 6.905], [-3.779, 4.476, 6.919], [-2.524, 3.587, 6.922], [-3.776, 0.889, 6.924], [-1.266, 0.881, 6.928], [-2.518, -0.0, 6.93], [-5.036, -0.003, 6.927], [-6.286, 0.887, 6.933], [-1.256, 4.456, 6.939], [-6.3, -2.674, 6.932], [-7.553, -3.56, 6.938], [-0.005, 3.576, 6.949], [-5.03, 2.68, 8.135], [-2.523, 2.688, 8.166], [-3.775, 1.802, 8.164], [-6.267, 1.789, 8.172], [-1.287, 1.798, 8.177], [-0.034, 2.622, 8.176], [-1.252, 5.369, 8.188], [-6.309, -1.739, 8.21], [-7.539, 2.625, 8.212], [-5.037, -0.889, 8.22], [-3.79, -1.751, 8.221], [-2.511, -0.921, 8.238], [-2.348, 0.733, 9.482], [-3.724, 3.785, 9.52], [-6.454, 3.612, 9.588], [-5.169, 0.74, 9.61], [-1.221, 3.833, 9.631], [-6.781, -1.134, 10.187], [-2.357, 5.74, 10.765], [-0.064, 5.06, 11.315], [-5.244, 2.464, 11.402], [-3.185, 1.127, 11.686], [-0.833, 2.324, 11.913], [-3.153, 3.707, 12.068], [-5.902, -2.458, 12.16], [-5.885, 0.098, 12.228], [-3.793, -1.123, 12.693], [-1.48, -0.238, 12.839], [-6.769, 2.512, 13.368], [-4.594, 1.612, 13.786], [-2.191, 2.325, 13.934], [-7.504, -2.29, 14.176], [-0.126, 3.831, 14.342], [-5.279, -1.109, 14.51], [-2.854, 4.588, 14.67], [-3.049, 0.044, 14.902], [-0.802, 6.056, 15.182], [-6.088, 3.329, 15.685], [-3.729, 2.451, 15.965], [-1.439, 1.455, 16.272], [-6.734, -1.156, 16.377], [-4.425, 4.876, 16.61], [-4.726, 0.301, 16.979], [-2.225, 6.016, 17.027], [-7.33, 1.122, 17.157]]}, "structure_relaxed_in_r2scan": {"lattice_angstrom": [[0.0, 7.121, 0.0], [-7.553, -3.561, 0.0], [-3.593, -4.407, 28.893]], "species": ["Cu", "Al", "Cu", "Cu", "Cu", "Al", "Cu", "Cu", "Cu", "Cu", "Al", "Al", "Al", "Al", "C", "C", "C", "C", "C", "C", "C", "C", "C", "C", "C", "C", "C", "C", "C", "C", "C", "C", "C", "C", "C", "C", "C", "C", "C", "C", "C", "C", "C", "C", "C", "C", "C", "C", "C", "C", "C", "C", "C", "C", "C", "C", "C", "C", "C", "C", "C", "C", "C", "C", "C", "C", "C", "C", "C", "C", "C", "C", "C", "C", "C", "C", "C", "C", "C", "C", "C", "C", "C", "C", "C", "C", "C", "C", "C", "C", "C", "C", "C", "C", "C", "C", "C", "C", "C", "C", "C", "C", "C", "C", "C", "C", "C", "C", "C", "C", "C", "C", "C", "C", "C", "C", "C", "C", "C", "C", "C", "C", "C", "C", "C", "C", "C", "C", "C", "C", "C", "C", "C", "C", "C", "C", "C", "C", "C", "C", "C", "C", "C", "C", "C", "C", "C", "C", "C", "C", "C", "C", "C", "C", "C", "C", "C", "C", "C", "C", "C", "C", "C", "C", "C", "C", "C", "C", "C", "C", "Al", "Al", "Al", "Al", "Cu", "Cu", "Cu", "Al", "Cu", "Cu", "Al", "Al", "Al", "Cu", "Cu", "Al", "Cu", "Al", "Cu", "Cu", "Al", "Al", "Al", "Cu", "Cu", "Al", "Cu", "Al", "Cu", "Cu", "Al", "Al", "Al"], "cartesian_positions_angstrom": [[-1.774, -0.175, -10.941], [-6.944, -2.858, -10.758], [-4.182, 0.71, -10.751], [-4.646, 3.333, -10.506], [-6.692, 1.821, -10.439], [-2.396, 2.361, -10.269], [-0.098, 3.113, -10.115], [-5.183, -1.42, -9.818], [-0.908, 1.006, -8.771], [-6.297, 3.691, -8.389], [-3.226, 0.362, -8.367], [-6.136, 0.28, -8.286], [-3.882, 3.784, -8.241], [-1.243, 3.781, -8.194], [-1.259, 5.382, -6.98], [-1.269, 1.824, -6.928], [-6.296, 1.788, -6.932], [-3.79, -1.794, -6.928], [-5.058, -0.964, -6.926], [-3.783, 1.788, -6.938], [-6.313, -1.78, -6.885], [-2.541, -0.93, -6.946], [-7.548, 2.604, -6.885], [-5.051, 2.645, -6.905], [-7.547, -0.904, -6.89], [-2.532, 2.678, -6.889], [-1.27, 0.881, -5.698], [-7.567, 3.56, -5.694], [-2.526, -0.01, -5.69], [-6.307, -2.696, -5.665], [-3.784, 0.877, -5.673], [-5.045, 3.553, -5.654], [-5.047, -0.007, -5.67], [-3.795, 4.454, -5.644], [-1.261, 4.457, -5.654], [0.001, 3.574, -5.638], [-2.529, 3.576, -5.646], [-6.296, 0.876, -5.64], [-1.263, 1.777, -4.418], [-5.038, 2.664, -4.397], [-2.522, -0.886, -4.408], [-3.784, 1.775, -4.409], [-6.299, -1.779, -4.407], [-5.04, -0.9, -4.402], [-0.01, 6.226, -4.406], [-1.265, 5.35, -4.409], [-3.778, -1.774, -4.402], [-0.006, 2.662, -4.396], [-6.298, 1.789, -4.403], [-2.522, 2.662, -4.398], [0.0, 0.0, -3.147], [-1.259, 4.451, -3.147], [0.0, 3.561, -3.147], [-1.259, 0.89, -3.147], [-5.036, 3.561, -3.147], [-6.294, 0.89, -3.147], [-5.036, 0.0, -3.147], [-6.294, -2.67, -3.147], [-2.518, 3.561, -3.147], [-3.777, 0.89, -3.147], [-2.518, 0.0, -3.147], [-3.777, 4.451, -3.147], [-6.294, -1.78, -1.888], [0.0, 6.231, -1.888], [-6.294, 1.78, -1.888], [0.0, 2.67, -1.888], [-3.777, -1.78, -1.888], [-5.036, 2.67, -1.888], [-3.777, 1.78, -1.888], [-5.036, -0.89, -1.888], [-1.259, 5.341, -1.888], [-2.518, 2.67, -1.888], [-1.259, 1.78, -1.888], [-2.518, -0.89, -1.888], [-5.036, 0.0, -0.629], [-6.294, -2.67, -0.629], [-5.036, 3.561, -0.629], [-6.294, 0.89, -0.629], [-2.518, 0.0, -0.629], [-3.777, 4.451, -0.629], [-2.518, 3.561, -0.629], [-3.777, 0.89, -0.629], [0.0, 0.0, -0.629], [-1.259, 4.451, -0.629], [0.0, 3.561, -0.629], [-1.259, 0.89, -0.629], [-3.777, 1.78, 0.629], [-5.036, -0.89, 0.629], [-3.777, -1.78, 0.629], [-5.036, 2.67, 0.629], [-1.259, 1.78, 0.629], [-2.518, -0.89, 0.629], [-1.259, 5.341, 0.629], [-2.518, 2.67, 0.629], [-6.294, -1.78, 0.629], [-7.553, 2.67, 0.629], [-6.294, 1.78, 0.629], [-7.553, -0.89, 0.629], [-2.518, 3.561, 1.888], [-3.777, 0.89, 1.888], [-2.518, 0.0, 1.888], [-3.777, 4.451, 1.888], [0.0, 3.561, 1.888], [-1.259, 0.89, 1.888], [0.0, 0.0, 1.888], [-1.259, 4.451, 1.888], [-5.036, 0.0, 1.888], [-6.294, -2.67, 1.888], [-5.036, 3.561, 1.888], [-6.294, 0.89, 1.888], [-1.259, 5.341, 3.147], [-2.518, 2.67, 3.147], [-1.259, 1.78, 3.147], [-2.518, -0.89, 3.147], [-6.294, 1.78, 3.147], [-7.553, -0.89, 3.147], [-6.294, -1.78, 3.147], [-7.553, 2.67, 3.147], [-3.777, 1.78, 3.147], [-5.036, -0.89, 3.147], [-3.777, -1.78, 3.147], [-5.036, 2.67, 3.147], [-5.034, 3.558, 4.406], [-3.776, 4.452, 4.404], [-3.778, 0.896, 4.408], [-6.294, -2.67, 4.412], [-6.3, 0.894, 4.411], [-1.26, 4.452, 4.411], [-2.514, 0.008, 4.406], [-2.518, 3.558, 4.41], [-7.557, -0.003, 4.415], [-5.04, 0.003, 4.405], [-1.255, 0.898, 4.411], [0.001, -0.001, 4.407], [-5.044, 2.675, 5.66], [-3.784, 1.788, 5.662], [-3.783, -1.774, 5.661], [-6.3, 1.78, 5.669], [-2.526, -0.893, 5.664], [-2.523, 2.672, 5.671], [-1.267, 5.346, 5.671], [-6.297, -1.773, 5.677], [-1.254, 1.786, 5.673], [-7.549, -0.888, 5.685], [-0.007, 6.23, 5.674], [-5.039, -0.886, 5.668], [-5.027, 3.589, 6.905], [-3.78, 4.484, 6.92], [-2.528, 3.59, 6.92], [-3.779, 0.886, 6.921], [-1.271, 0.871, 6.923], [-2.523, -0.005, 6.927], [-5.04, 0.0, 6.931], [-6.29, 0.886, 6.932], [-1.262, 4.455, 6.948], [-6.306, -2.689, 6.932], [-7.563, -3.57, 6.946], [-0.008, 3.576, 6.964], [-5.031, 2.703, 8.134], [-2.526, 2.685, 8.151], [-3.78, 1.799, 8.162], [-6.256, 1.793, 8.158], [-1.285, 1.796, 8.156], [-0.035, 2.61, 8.163], [-1.252, 5.374, 8.193], [-6.32, -1.735, 8.192], [-7.536, 2.614, 8.219], [-5.051, -0.894, 8.216], [-3.801, -1.751, 8.228], [-2.515, -0.932, 8.237], [-2.285, 0.738, 9.492], [-3.792, 3.8, 9.502], [-6.482, 3.632, 9.564], [-5.129, 0.765, 9.558], [-1.307, 3.812, 9.667], [-6.754, -1.059, 10.17], [-2.358, 5.77, 10.779], [0.006, 5.082, 11.187], [-5.202, 2.46, 11.391], [-3.156, 1.114, 11.696], [-0.792, 2.336, 11.915], [-3.122, 3.717, 12.056], [-5.887, -2.462, 12.134], [-5.934, 0.09, 12.291], [-3.792, -1.115, 12.711], [-1.458, -0.254, 12.817], [-6.764, 2.48, 13.338], [-4.592, 1.575, 13.762], [-2.185, 2.324, 13.912], [-7.501, -2.342, 14.158], [-0.102, 3.795, 14.35], [-5.265, -1.146, 14.518], [-2.831, 4.582, 14.674], [-3.031, 0.06, 14.893], [-0.773, 6.027, 15.192], [-6.048, 3.315, 15.608], [-3.732, 2.409, 15.92], [-1.436, 1.433, 16.261], [-6.712, -1.205, 16.371], [-4.408, 4.797, 16.622], [-4.7, 0.257, 16.998], [-2.205, 5.972, 17.023], [-7.309, 1.05, 17.139]]}}], "notes_on_the_results": {"notes": ["the search could add or remove atoms at the chemical potentials given, as if from a reservoir, and the interface energy includes what that gained; had the two crystals been their only source, with pure elements left over, the same cells would give 3.93 J/m², or less if those elements reacted in turn"]}, "run_times": ["structure search with the learned potential PET-MAD, 4 runs (132 to 203 atoms): 933 to 1,428 s each on 16 vCPUs (AMD EPYC).", "r²SCAN relaxation in our DFT code, 4 runs (132 to 203 atoms): 183 to 775 s each on 16 vCPUs (AMD EPYC, Intel Xeon).", "r²SCAN single point in our DFT code (176 atoms): 458 s on 16 vCPUs (Intel Xeon).", "r²SCAN single point in our DFT code, 3 runs (132 to 203 atoms): 140 to 285 s each on 16 vCPUs (Intel Xeon)."]}